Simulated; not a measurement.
{"fragment": "Al(Me-amd)(CH3)", "formula": "AlC5H12N2", "abbreviations": {"Me-amd": "N,N'-dimethylacetamidinate, C4H9N2"}, "face": "IrAl(110)", "about": "Part of a network of reactions for the thermal atomic layer deposition of IrAl on itself. The slab was cut from the crystal at rev-vdW-DF2's lattice (a = 3.006 Å), and is 6.5 Å thick, with its lowest 50% of atoms held and Al and Ir outermost. In rev-vdW-DF2 it had the lowest surface energy, by only 1 to 3%, of 8 endings of 5 low-index faces that aren't polar, each in its smallest cell, at chemical potentials midway between those of the film's equilibria with its two neighbouring solids. In rev-vdW-DF2's tests of this slab with Cl, CO and an adatom, a finer k-mesh than the energies' moved an energy of adsorption by up to 0.04 eV (2.2%), a wider cell (where the site was the same) by 0.02 eV (1.0%), and more held layers by 0.08 eV (4.1%), where the percentages are of those energies' mean size.", "method": "Plane-wave PAW DFT. rev-vdW-DF2 made the structures and vibrations, from starts that learned potentials proposed, and r²SCAN+rVV10, optB88-vdW and RPBE are single points on those structures. optB88-vdW is close kin to rev-vdW-DF2, so their agreement shows little, and RPBE has no dispersion, so it binds large fragments too weakly. A star marks what is adsorbed. Each fragment is alone in its cell on a clean face, where a film that grows is crowded and rough. Energies are electronic, with no zero-point energy unless they say so. The slab is Al32Ir32, with its lowest 32 atoms held, in a cell of 1.02 nm² by 25 Å, with a dipole correction. Its k-mesh is 2×2 shifted for structures and 3×3 for energies, which are extrapolated from a Gaussian smearing of 0.2 eV. Each energy had a search for lower electronic states. rev-vdW-DF2's also tested for a magnet, and the other methods have spin only where it found one. Free molecules and solids were relaxed in rev-vdW-DF2 too, in cells and meshes of their own, and each method has one cutoff for them and the slab. Atoms count as bonded within 1.22 times the sum of their covalent radii plus 0.1 Å, and hollows of different stacking aren't told apart. Wavenumbers are with the slab held still, so by the reduced mass the stretch of a bond to one of its atoms is too low, by up to about half where that atom is much the lighter.", "search": "The learned potential PET-MAD relaxed 112 starts, which were made by docking it at random sites. It then tried 96 changes to the lowest. Another learned potential relaxed 144 more starts. DFT relaxed 5 of the proposed structures.", "known_errors": ["Against 9 binding energies of H, O and small molecules on Ru, Rh and Ir, derived from measurements, the mean absolute error was 0.33 eV (29% of the mean size) in rev-vdW-DF2, 0.49 (43%) in r²SCAN+rVV10, 0.33 (29%) in optB88-vdW and 0.29 (25%) in RPBE. In rev-vdW-DF2, all of them were too strong. RPBE's error is mostly that of NH₃ and two alkanes, which it binds too weakly or not at all. In rev-vdW-DF2, 7 differences between them of over 0.2 eV (0.61 on average) were 25% off, and 100% had the right sign. So rev-vdW-DF2 missed our pass mark (0.2 eV and 25%, with differences under 50% off and 85% right in sign). Trends between faces are barely tested. No measured case had a halogen, a precursor or a large ligand, or was on Mo or a compound.", "In all 26 whole reactions that were checked against tabulated enthalpies (of metal halides, carbonyls and RuO₄), all four methods put the way from the gaseous precursor to the film too far uphill, by a mean 1.6 to 1.9 eV a molecule (47% to 57% of the mean size). Their spread doesn't show this error, and how it's shared among the steps is unknown.", "A random 75 early fragments were searched again, about three times as hard and from another seed. In rev-vdW-DF2 that found a state over 0.1 eV lower (3% of a mean formation energy) in 6 of them, by at most 0.8 eV. The larger ones among them had had about 50 to 65 starts on PET-MAD, where later ones have 112."], "first_starts_that_became_something_else_on_PET-MAD": {"Al(Me-amd)* + CH3*": 1}, "formation_energy_eV": {"reaction": "Al(solid) + 5 CH4(g) + 2 NH3(g) → Al(Me-amd)(CH3)* + 7 H2(g)", "rev-vdW-DF2": 1.78, "r²SCAN+rVV10": 2.21, "optB88-vdW": 1.45, "RPBE": 4.06, "range": "2.61 eV, 110% of their mean size (0.76 eV without RPBE)", "signs": "agree"}, "in_rev-vdW-DF2": {"bonded": "Al to 1 Al and 1 Ir; N to 1 Al", "bonds_to_the_slab_Å": {"Al1–Ir(s)": [2.45], "Al1–Al(s)": [2.96], "N16–Al(s)": [2.16]}, "own_bonds_Å": {"Al1–C2": 1.97, "Al1–N10": 2.0, "C6–N10": 1.45, "Al1–C11": 2.44, "N10–C11": 1.31, "C11–C12": 1.49, "Al1–N16": 2.03, "C11–N16": 1.39, "N16–C17": 1.47}, "bader_charge_e": 0.54, "bader_charges_e": {"Al1": 2.23, "C2": -0.7, "C6": 0.33, "N10": -1.35, "C11": 0.95, "C12": 0.01, "N16": -1.43, "C17": 0.31}, "work_function_eV": {"clean": 5.22, "with_it": 3.94}, "d_band_centre_of_the_bonded_atoms_when_clean_eV": -1.69, "largest_move_of_a_slab_atom_Å": 0.31, "wavenumbers_cm-1": "38 58 61 80 83 102 113 123 130 143 176 191 231 243 262 297 313 330 410 545 560 599 628 635 663 787 935 999 1034 1086 1103 1119 1140 1170 1177 1307 1346 1391 1396 1399 1401 1409 1423 1434 1436 1443 1450 1560 2900 2901 2917 2934 2963 2965 2985 2992 2995 3003 3020 3040", "poses_and_their_eV_above_it_on_the_structures_mesh": [["Al to 1 Al and 1 Ir; N to 1 Al", 0.0], ["Al to 2 Al and 2 Ir; N to 1 Ir; N to 1 Al", 0.03], ["Al to 2 Al and 1 Ir; N to 1 Al (×2); C to 1 Ir", 0.12], ["Al to 1 Al and 1 Ir; N to 1 Ir", 0.13], ["Al to 1 Al and 1 Ir; N to 1 Ir; C to 1 Ir; N to 1 Al", 0.2]], "structure_Å": "Al1 0.00 0.00 2.24; C2 1.19 -0.62 3.68; H3 0.91 -0.19 4.66; H4 2.24 -0.34 3.47; H5 1.17 -1.71 3.77; C6 -3.01 -0.58 3.39; H7 -2.83 -1.65 3.21; H8 -3.92 -0.30 2.83; H9 -3.20 -0.43 4.47; N10 -1.85 0.18 2.96; C11 -1.78 1.49 3.01; C12 -2.81 2.40 3.59; H13 -3.82 2.00 3.40; H14 -2.68 2.48 4.68; H15 -2.73 3.40 3.14; N16 -0.59 1.93 2.46; C17 0.06 3.08 3.10; H18 0.15 2.93 4.19; H19 1.08 3.17 2.68; H20 -0.47 4.02 2.90; Al(s) -0.69 2.13 0.31; Ir(s) 0.20 -0.33 -0.18"}, "run_times": ["a search for a fragment's poses with the learned potential PET-MAD (84 atoms): 804 s on 16 vCPUs (Intel Xeon).", "relaxations with a learned potential, and not DFT (84 atoms): 29 s on one shared H100.", "rev-vdW-DF2 relaxation of a slab, 6 runs (64 to 84 atoms): 18 to 208 s each on 16 vCPUs (AMD EPYC, Intel Xeon).", "rev-vdW-DF2 single point on a slab, with a search for lower electronic states, 4 runs (64 to 84 atoms): 13 to 265 s each on 16 vCPUs (AMD EPYC, Intel Xeon).", "r²SCAN+rVV10 single point on a slab, with a search for lower electronic states, 2 runs (64 to 84 atoms): 78 to 79 s each on 16 vCPUs (AMD EPYC).", "optB88-vdW single point on a slab, with a search for lower electronic states, 2 runs (64 to 84 atoms): 30 to 78 s each on 16 vCPUs (AMD EPYC, Intel Xeon).", "RPBE single point on a slab, with a search for lower electronic states, 2 runs (64 to 84 atoms): 19 to 76 s each on 16 vCPUs (AMD EPYC, Intel Xeon).", "rev-vdW-DF2 force constants of an adsorbate by finite differences in the DFT code, 4 runs (84 atoms): 318 to 591 s each on 16 vCPUs (AMD EPYC, Intel Xeon)."]}